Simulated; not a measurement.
{"formula": "Ga4SnO8", "space_group": "C2/m", "property": "Mössbauer parameters", "of": {"nucleus": "119Sn"}, "method": {"name": "r²SCAN", "program": "dft", "known_error": "In our tests its isomer shifts missed 27 measured ones by 0.12 mm/s on average, and its splittings were typically a quarter off, and too large for tin(II)."}, "notes": ["The parameters are for atoms at rest. Velocities are for the γ ray of 23.87 keV. The splitting has the sign of eQVzz, for the excited level's tabulated quadrupole moment Q of −132 mb (Stone, IAEA, INDC(NDS)-0833, 2021).", "The isomer shift is against CaSnO₃ or SnO₂, from the density at the nucleus by a straight line that is fitted to the measured shifts of 27 sites. How well it ranks similar crystals hasn't been tested.", "Spin–orbit coupling is left out, which can move the gradients at and beside Sn. In our tests it moved some heavy elements' by next to nothing, and Bi's in Bi₂Se₃ by over half.", "The remaining notes are on the crystal's structure and ground state.", "The gap in r²SCAN is typically 20 to 30% too narrow, by our tests."], "structure": {"cell": {"a": 12.133, "b": 3.093, "c": 9.591, "beta": 123.43}, "sites": [["Ga", "4i", 0.2395, 0, 0.6335], ["Ga", "4i", 0.4649, 0, 0.2932], ["Sn", "2a", 0, 0, 0], ["O", "4i", 0.1037, 0, 0.6827], ["O", "4i", 0.172, 0, 0.2278], ["O", "4i", 0.3543, 0, 0.54], ["O", "4i", 0.4372, 0, 0.0834]], "relaxed_in": "r²SCAN", "starting_structure": "a calculated one from the Open Quantum Materials Database"}, "values": {"sites": {"Sn": {"isomer_shift_mm_per_s": 0.08, "quadrupole_splitting_mm_per_s": 0.71, "Vzz_1e21_V_per_m2": -8.01, "asymmetry": 0.63, "Vzz_axis": "towards a neighbouring O"}}}, "ground_state": {"method": "r²SCAN", "program": "dft", "energy_above_hull_meV_per_atom": 10, "magnetic_order": "none"}, "notes_on_the_results": {"notes": ["By Löwdin's projections, Sn's valence shell holds 0.79 s and 1.42 p electrons, of which the p orbital along the axis of Vzz holds 0.49 electrons, and the two across it 0.46 each on average. These counts move charge from anions to cations, so they compare only between sites with like neighbours, and to about 0.03 electron. In our tests an imbalance of under 0.2 electron followed the gradient poorly. In a few test crystals an s electron was worth about +3.6 mm/s of shift, and a p electron −0.4."]}, "run_times": {"this_property": ["r²SCAN single point with electric field gradients (13 atoms, 240 k-points): 11 s on 4 vCPUs (AMD EPYC).", "r²SCAN single point (13 atoms, 240 k-points): 20 s on 4 vCPUs (AMD EPYC).", "Together these used 2.1 vCPU-minutes."]}}